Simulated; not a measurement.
{"formula": "Pd4Pt5Cu", "space_group": "P4/mmm", "property": "Bader charges", "method": {"name": "r²SCAN, with Bader's analysis of the density", "program": "our DFT code", "known_error": "In our tests on over 100 crystals, our DFT code's and VASP's mean charges of an element differed by 0.01 e in the median, and by about 0.3 e at most, in perchlorates, where our DFT code's match a calculation with all the electrons."}, "notes": ["Sites are numbered by element in the order of the structure's list, and are given only where an element's atoms differ by 0.05 e or more.", "A Bader charge is not an oxidation state: in a salt it's usually smaller, and in an alloy it also counts how the atoms share the space.", "Our own script averages the atoms' charges, and gives any maximum of the density on a bond between two like atoms of a non-metal or metalloid to those atoms.", "Electrons between the atoms, as in an electride, count as an atom's unless the density has a maximum there.", "The values leave out spin–orbit coupling."], "caution": "The crystal's structure or ground state is in some doubt; see the notes after the results.", "structure": {"cell": {"a": 2.761, "c": 19.345}, "sites": [["Pd", "2g", 0, 0, 0.102], ["Pd", "2g", 0, 0, 0.3058], ["Pt", "1c", 0.5, 0.5, 0], ["Pt", "2h", 0.5, 0.5, 0.2038], ["Pt", "2h", 0.5, 0.5, 0.4085], ["Cu", "1b", 0, 0, 0.5]], "relaxed_in": "r²SCAN", "starting_structure": "a calculated one from the Alexandria database"}, "values": {"mean_charges_e": {"Pd": 0.14, "Pt": -0.19, "Cu": 0.42}, "charges_of_unlike_sites_e": {"Pt1": -0.14, "Pt2": -0.13, "Pt3": -0.28}, "mean_basin_volumes_Å3": {"Pd": 13.9, "Pt": 16.4, "Cu": 10.0}}, "ground_state": {"method": "r²SCAN", "program": "our DFT code", "energy_above_hull_meV_per_atom": 21, "magnetic_order": "ferromagnetic", "kind_of_order_is_decided_in_this_method": false}, "notes_on_the_results": {"notes": ["The remaining notes are on the crystal's structure and ground state.", "The magnetic order is undecided, since the lowest states are too close to rank with confidence. DFT often gives a metal weak moments that the real one lacks, so this one's may not be real.", "The moments vanish in a run with spin–orbit coupling, so the magnetic order that is given may exist only without it."]}, "run_times": {"this_property": ["Our DFT code, r²SCAN single point with Bader charges (10 atoms, 676 k-points, spin-polarised): 32 s on 16 vCPUs (AMD EPYC)."]}}